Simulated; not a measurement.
{"formula": "ScZrAs", "space_group": "P4/nmm", "property": "relaxed structure and formation energy", "method": {"name": "r²SCAN", "program": "dft", "known_error": "On compounds other than oxides and halides in our tests, it missed measured formation enthalpies by 0.06 eV per atom and volumes by 1.6% on average. Its competing phases and elements may have used any of our builds. Put on one zero, their energies agreed within 0.13 meV per atom in nine of ten, but about one magnetic run in fifty ended in another state."}, "notes": ["A learned potential took the relaxation's first steps, and DFT finished it. No distortion of lower symmetry was looked for, except any that an order of spins or orbitals brings, so the crystal may be unstable against one.", "The hull is built from a list of measured and predicted phases of these elements, in the same method. Most of those were relaxed by a learned potential and then loosely by DFT, which in a few left the potential's cell as it was.", "In our tests the cohesive energies of 22 transition metals missed by 0.4 eV per atom on average, and a compound carries its elements' errors in proportion.", "The states at the Fermi level are averaged over about 0.1 eV.", "The formation energy is relative to hcp Sc (ferromagnetic in r²SCAN, unlike the real metal; the moments lower that metal by about 40 meV per Sc atom), ω-Zr (lower in r²SCAN than its usual form) and black As (not its usual form).", "Our list of phases has no other structure of this formula, so none was compared."], "values": {"formation_energy_eV_per_atom": -1.043, "energy_above_hull_meV_per_atom": 63, "cohesive_energy_eV_per_atom": 5.24, "band_gap_eV": 0.0, "states_at_fermi_level_per_eV_per_atom": 0.87, "unenhanced_sommerfeld_coefficient_mJ_per_K2_per_mol_of_atoms": 2.06, "density_g_per_cm3": 5.78, "volume_Å3_per_atom": 20.22, "magnetic_order": "none", "dimensions_of_bonding": 3, "is_polar": false, "nearest_neighbours_Å": {"Sc–As": 2.76, "Zr–Zr": 2.83}, "neighbours": {"Sc": "5 As (1 at 2.76 and 4 at 2.90 Å), 4 Zr at 3.36 Å and 4 Sc at 3.56 Å", "Zr": "4 Zr at 2.83 Å, 4 As at 2.89 Å and 4 Sc at 3.36 Å", "As": "5 Sc (1 at 2.76 and 4 at 2.90 Å) and 4 Zr at 2.89 Å"}, "lowest_mixture_of_other_formulas": [{"formula": "Sc3As2", "space_group": "Pnma", "share_of_atoms": 0.556, "formation_energy_eV_per_atom": -1.324, "structure_is_from": "the Materials Project"}, {"formula": "Zr3As", "space_group": "P4_2/n", "share_of_atoms": 0.444, "formation_energy_eV_per_atom": -0.834, "structure_is_from": "the Materials Project"}], "energy_above_that_mixture_meV_per_atom": 63}, "structure": {"origin_choice": 2, "cell": {"a": 4.009, "c": 7.548}, "sites": [["Sc", "2c", 0.25, 0.25, 0.3574], ["Zr", "2a", 0.75, 0.25, 0], ["As", "2c", 0.25, 0.25, 0.7235]], "relaxed_in": "r²SCAN", "before_relaxation": {"source": "a calculated one from the Alexandria database", "space_group": "P4/nmm", "origin_choice": 2, "cell": {"a": 4.019, "c": 7.573}, "sites": [["Sc", "2c", 0.25, 0.25, 0.3576], ["Zr", "2a", 0.75, 0.25, 0], ["As", "2c", 0.25, 0.25, 0.7237]]}}, "notes_on_the_results": {"notes": ["Through its 5 As, Sc shares edges with 8 Sc and 4 Zr, and corners with 4 Sc (Sc–As–Sc 156°) and 12 Zr. Through its 4 As, Zr shares edges with 4 Sc and 4 Zr, and corners with 12 Sc and 4 Zr (Zr–As–Zr 88°).", "No lower state came from starting with parallel or opposed spins."]}, "run_times": {"relaxation_and_ground_state": ["The learned potential PET-MAD, first guess at the structure, which DFT may not use (6 atoms): 20 s on 4 vCPUs (Intel Xeon).", "r²SCAN single point, 13 runs: from 6 s (6 atoms, 294 k-points, light settings) to 26 s (12 atoms, 150 k-points, spin-polarised, light settings) on 4 vCPUs (AMD EPYC), summing to 2.8 min.", "r²SCAN single point (12 atoms, 192 k-points, spin-polarised, light settings): 23 s on 16 vCPUs (AMD EPYC).", "r²SCAN relaxation (6 atoms, 294 k-points, 4 steps): 12 s on 4 vCPUs (AMD EPYC).", "r²SCAN relaxation (6 atoms, 720 k-points, 4 steps): 6 s on 16 vCPUs (AMD EPYC).", "r²SCAN single point with band energies (6 atoms, 384 k-points, bands at 160 k-points): 11 s on 4 vCPUs (AMD EPYC).", "Together these used 22 vCPU-minutes."]}}